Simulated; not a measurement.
{"formula": "GaTe", "space_group": "C2/m", "property": "relaxed structure and ground state", "method": {"name": "B3LYP", "program": "dft", "in_general": "The crystal is relaxed with density functional theory in a plane-wave PAW code, using B3LYP, a hybrid functional that was fitted to molecules, with a fifth of exact exchange, with spin. DFT starts from a learned potential's guess (PET-MAD or PET-OMat) where that lies near the starting structure, and from the starting structure too where the guess goes far. A few collinear magnetic orders are tried wherever a moment survives, and the relaxation keeps the starting symmetry unless such an order lowers it. All this is at 0 K, for perfectly ordered crystals, without zero-point energy, spin–orbit coupling, a Hubbard U or long-range dispersion forces. Here r²SCAN relaxes each crystal first and searches its magnetic orders. B3LYP then relaxes it again on a coarser k-mesh, and its energy is corrected to the usual mesh by the change that r²SCAN shows between the two. In HSE06, where we tested it, that leaves an error of about 2 meV per atom in an insulator, and up to 20 in a metal. Where both functionals give a crystal no moments and a gap of over 0.15 eV, and r²SCAN shows that the coarser mesh displaces its structure, that is corrected in the same way.", "caveats": ["Spin–orbit coupling, which is left out, may narrow this gap. In our tests on 257 tellurides, pooled over methods from PBE and r²SCAN to hybrids and G₀W₀, it took 0.2 eV off the gap in the median, and up to 0.6."]}, "caution": "Some of these results are doubtful; see the notes after them.", "values": {"volume_Å3_per_atom": 47.65, "density_g_per_cm3": 3.44, "formation_energy_eV_per_atom": -0.52, "band_gap_eV": 2.39, "least_direct_gap_eV": 2.42, "magnetic_order": "none"}, "structure": {"cell": {"a": 24.414, "b": 4.187, "c": 13.448, "beta": 123.71}, "sites": [["Ga", "4i", 0.0582, 0, 0.087], ["Ga", "4i", 0.28, 0, 0.6808], ["Ga", "4i", 0.3499, 0, 0.6011], ["Te", "4i", 0.0654, 0, 0.2982], ["Te", "4i", 0.3019, 0, 0.3656], ["Te", "4i", 0.3718, 0, 0.9187]], "relaxed_in": "B3LYP", "starting_structure": "a measured one from the Crystallography Open Database", "before_relaxation": {"space_group": "C2/m", "cell": {"a": 17.404, "b": 4.077, "c": 10.458, "beta": 104.44}, "sites": [["Ga", "4i", 0.0632, 0, 0.0827], ["Ga", "4i", 0.2589, 0, 0.6994], ["Ga", "4i", 0.3626, 0, 0.5809], ["Te", "4i", 0.0403, 0, 0.3274], ["Te", "4i", 0.3417, 0, 0.3223], ["Te", "4i", 0.3434, 0, 0.9487]]}}, "measured": ["The calculation began from the structure of COD 2107252 (Julien-Pouzol et al., Acta Crystallographica B 35, 2848, 1979)."], "notes_on_the_results": {"notes": ["Relaxed GaTe: space group C2/m, 12 atoms in the primitive cell, 47.65 Å³ per atom, 3.44 g/cm³", "Neighbours: Ga1 has 1 Ga at 2.49 Å and 3 Te (2 at 2.73 and 1 at 2.75 Å) [GaTe₃, with angles of 100 and 110°]. Ga2 has 1 Ga at 2.47 Å and 3 Te (1 at 2.70 and 2 at 2.72 Å) [GaTe₃, with angles of 101 and 107°]. Ga3 has 1 Ga at 2.47 Å and 3 Te (1 at 2.70 and 2 at 2.72 Å) [GaTe₃, with angles of 101 and 107°]. Te1 has 3 Ga (2 at 2.72 and 1 at 2.75 Å). Te2 has 3 Ga (1 at 2.70 and 2 at 2.72 Å). Te3 has 3 Ga (1 at 2.70 and 2 at 2.73 Å).", "The strongest bonds, judged by their lengths, form layers, and the shortest contact between those is Te–Te at 7.10 Å.", "DFT ends in this structure both from the starting structure and from a learned potential's guess. Those two relaxations were in r²SCAN, from whose result B3LYP went on.", "Formation energy: −0.520 eV per atom, from α-Ga (space group Cmce) and trigonal Te (space group P3_121).", "Magnetism: no moments.", "r²SCAN had relaxed the crystal to 32.15 Å³ per atom.", "Band gap (B3LYP): 2.39 eV, indirect, from the zone-boundary point k = (0, 0, 0.5) to the zone-boundary point k = (1, 0, −0.5). The least direct gap is 2.42 eV, at the zone-boundary point k = (0, 0, 0.5). Spin–orbit coupling, which is left out, may narrow this gap. In our tests on 257 tellurides, pooled over methods from PBE and r²SCAN to hybrids and G₀W₀, it took 0.2 eV off the gap in the median, and up to 0.6. On this structure r²SCAN's gap is 1.80 eV, and direct, at the zone-boundary point k = (1, 0, 0). Here k is in the reciprocal axes of the conventional cell."], "on_the_method": {"caveats": ["Its layers, chains or molecules are all but unbound in this functional, so its volume probably depends on where the relaxation stopped."]}}, "run_times": {"this_calculation": ["r²SCAN single point, 3 runs (12 atoms): from 10 s (12 k-points) to 91 s (36 k-points, spin-polarised) on 4 vCPUs (Intel Xeon), summing to 3.1 min.", "r²SCAN single point (12 atoms, 81 k-points): 11 s on 16 vCPUs (Intel Xeon).", "r²SCAN relaxation, 2 runs (12 atoms): 34 s (36 k-points, 7 steps) and 68 s (108 k-points, 4 steps) on 16 vCPUs (Intel Xeon).", "r²SCAN relaxation, 2 runs (12 atoms, 25 k-points): 1.9 min (5 steps) and 1.9 min (6 steps) on 4 vCPUs (Intel Xeon).", "B3LYP relaxation, 2 runs (12 atoms): 4.3 min (12 k-points, 3 steps) and 29 min (15 k-points, 23 steps) on 16 vCPUs (Intel Xeon).", "r²SCAN single point with band energies (12 atoms, 24 k-points, bands at 50 k-points): 12 s on 16 vCPUs (Intel Xeon).", "r²SCAN single point with band energies (12 atoms, 24 k-points, bands at 15 k-points): 24 s on 4 vCPUs (Intel Xeon).", "B3LYP single point with band energies (12 atoms, 24 k-points, bands at 3 k-points): 2.9 min on 32 vCPUs (Intel Xeon).", "Together these used 12 vCPU-hours."]}}